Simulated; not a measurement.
{"formula": "NaBiTe2", "space_group": "R-3m", "property": "spin–orbit splittings at the band edges", "method": {"name": "r²SCAN with spin–orbit coupling", "program": "dft", "known_error": "In our tests on 11 semiconductors with no atom heavier than tellurium, r²SCAN's split-off energies were typically 5% under the measured ones (in Carrier and Wei, arXiv:cond-mat/0403409), while its gaps are usually too narrow, and its spin splittings have had only one test against measurement (Sakano et al., arXiv:1205.3005)."}, "notes": ["The bands, and so the gap, were made self-consistent with spin–orbit coupling, with no atom moved.", "The crystal has an inversion, which with time reversal keeps every level twofold, so no band's spins are split.", "Coordinates of k are in the reciprocal axes of the conventional cell.", "The remaining notes are on the crystal's structure and ground state.", "Without spin–orbit coupling, the gap in r²SCAN+rVV10 of a compound of Pb, Bi or Po can be far wider than the real one, as it is in PbTe and Bi₂Te₃.", "With spin–orbit coupling a gap in r²SCAN+rVV10 is usually too narrow, so it needn't be nearer the real one than the gap without."], "structure": {"cell": {"a": 4.455, "c": 22.524}, "sites": [["Na", "3a", 0, 0, 0], ["Bi", "3b", 0, 0, 0.5], ["Te", "6c", 0, 0, 0.2468]], "relaxed_in": "r²SCAN+rVV10", "starting_structure": "a calculated one from the Materials Project"}, "values": {"r²SCAN_gap_without_the_coupling_eV": 1.43, "r²SCAN_gap_with_the_coupling_eV": 0.65, "valence_top_at": "near k = (0, 0.1, 1.25)", "conduction_bottom_at": "zone-boundary point k = (0, 0, 1.5)", "valence_spin_splitting_meV": 0, "valence_spin_splitting_coefficient_α_eV_Å": 0, "conduction_spin_splitting_meV": 0, "conduction_spin_splitting_coefficient_α_eV_Å": 0}, "ground_state": {"method": "r²SCAN+rVV10", "program": "dft", "energy_above_hull_meV_per_atom": 0, "magnetic_order": "none"}, "notes_on_the_results": {"notes": ["Without the coupling, the conduction edge at the zone-boundary point k = (0, 0, 1.5) has three levels within 684 meV. With it, the second pair of levels there lies 1.46 eV higher than the first, and the third 1.98 eV higher. The closest fit to one threefold level has a split-off energy of 1.61 eV. That doesn't count as a value, since levels so far apart may be unrelated, and fit by chance.", "Without the coupling, the valence edge isn't a threefold level that lies clear of the other bands, so it gets no split-off energy."]}, "run_times": {"this_property": ["r²SCAN single point, 2 runs (4 atoms): 4 s (75 k-points) and 4 s (338 k-points) on 4 vCPUs.", "r²SCAN single point with band energies, 3 runs (4 atoms, 75 k-points): from 3 s (bands at 29 k-points) to 9 s (bands at 69 k-points) on 4 vCPUs, summing to 18 s.", "r²SCAN+SOC single point with band energies (4 atoms, 75 k-points, with a search for the band edges over many further k-points): 6 s on 16 vCPUs (AMD EPYC).", "Together these used 3.3 vCPU-minutes."]}}